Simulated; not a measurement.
{"formula": "YTi6Ge4", "space_group": "R-3m", "property": "Bader charges", "method": {"name": "r²SCAN, with Bader's analysis of the density", "program": "our DFT code", "known_error": "In our tests on over 100 crystals, our DFT code's and VASP's mean charges of an element differed by 0.01 e in the median, and by about 0.3 e at most, in perchlorates, where our DFT code's match a calculation with all the electrons."}, "notes": ["Sites are numbered by element in the order of the structure's list, and are given only where an element's atoms differ by 0.05 e or more.", "A Bader charge is not an oxidation state: in a salt it's usually smaller, and in an alloy it also counts how the atoms share the space.", "Our own script averages the atoms' charges, and gives any maximum of the density on a bond between two like atoms of a non-metal or metalloid to those atoms.", "Electrons between the atoms, as in an electride, count as an atom's unless the density has a maximum there.", "The remaining notes are on the crystal's structure and ground state.", "r²SCAN can give a metal moments that are too large, or that the real one lacks, and can choose the wrong order."], "structure": {"cell": {"a": 5.583, "c": 21.337}, "sites": [["Y", "3a", 0, 0, 0], ["Ti", "18h", 0.1644, 0.8356, 0.4359], ["Ge", "6c", 0, 0, 0.1298], ["Ge", "6c", 0, 0, 0.3328]], "relaxed_in": "r²SCAN", "starting_structure": "a calculated one from the Open Quantum Materials Database"}, "values": {"mean_charges_e": {"Y": 1.62, "Ti": 0.92, "Ge": -1.78}, "charges_of_unlike_sites_e": {"Ge1": -1.95, "Ge2": -1.61}, "mean_basin_volumes_Å3": {"Y": 15.4, "Ti": 12.8, "Ge": 25.0}}, "ground_state": {"method": "r²SCAN", "program": "our DFT code", "energy_above_hull_meV_per_atom": 100, "magnetic_order": "ferromagnetic"}, "run_times": {"this_property": ["Our DFT code, r²SCAN single point with Bader charges (11 atoms, 784 k-points, spin-polarised): 30 s on 16 vCPUs (AMD EPYC)."]}}